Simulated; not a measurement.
{"material": "amorphous SiO₂/largely crystalline HfO₂ with an oxide layer of 75% W and 25% Y", "family": "dipole layers between amorphous silica and largely crystalline hafnia", "design": {"dopant": "Y", "codopant": "W", "share": 75}, "added_cations_1e14_per_cm2": {"W": 5.44, "Y": 1.81}, "method": "Learned potentials made this structure. NEP89 quenched the two films, and PET-MAD relaxed them, and then, with every mass set to 25 u, melted the middle of the stack at 5000 K, held it at 3200 K for 4.5 ps, cooled it to 1400 K in 9 ps and then to 100 K, and relaxed it. r²SCAN at 500 eV (PAW, Γ point, dipole correction) then relaxed it for up to 12 steps, towards 0.12 eV/Å. Atoms tagged 0 stayed where the potentials put them, and those tagged 2 moved as one body. The undoped stacks' and crystalline oxides' values were calculated beforehand in the DFT code, with the same PAW files. A threshold shift is the vacuum step of a blank, which is the same stack with a layer of HfO₂, less this stack's.", "check_against_measurements": "This method missed its check: for six elements, differences between mean shifts were 0.32 V off, where 0.25 was allowed and predicting no change gives 0.44. That supports a large change's direction, and not its size. The other quantities are unchecked. No measured shift was compared for W. Measured with Y alone, in other stacks: −0.14 V for 0.1 nm of its oxide, and −0.22 V for 0.7 nm (Zheng et al., IEEE Transactions on Electron Devices, 2022).", "limits": "There is no silicon channel, gate metal or fixed charge, and the layer was put at the interface by hand. The potentials have no explicit long-range electrostatics. PET-MAD's energies favour large dipoles more than r²SCAN's do, so it probably exaggerates differences between layers. The slab's free faces can set its gap. The melt's height is fixed by an assumed volume for each oxide, which the added thickness mostly repeats.", "note": "This is one small glass. Its step scatters from glass to glass by 0.6 to 1.2 V, depending on the layer, so only the mean of many is a prediction. A state's shares are as the DFT code divides it among the atoms, and another division would give other shares.", "zero_of_the_shifts": "The blank only adds HfO₂ to HfO₂, which should shift nothing, yet its vacuum step lies 0.26 ± 0.05 V from that of the stack with no layer, for an unknown cause. So the zero of these shifts is unsure by about that much, and those from the blank were mostly more negative than the measured ones. This layer's mean shift is negative from the blank and positive from the stack with no layer, so the calculation doesn't show which way it moves a threshold.", "threshold_shift_of_all_cells_V": {"mean": -0.235, "standard_error": 0.076, "cells": 127, "mean_from_the_stack_with_no_layer": 0.027}, "r2SCAN": {"vacuum_step_hafnia_less_silica_eV": -1.345, "slab_gap_eV": 2.686, "highest_filled_state_shares": {"O": 0.95, "Si": 0.0, "Hf": 0.04, "W": 0.0, "Y": 0.0}, "lowest_empty_state_shares": {"O": 0.39, "Si": 0.01, "Hf": 0.04, "W": 0.57, "Y": 0.0}, "threshold_shift_V": -0.484, "largest_force_left_eV_per_angstrom": 0.08, "dopants": {"W": {"effective_coordination_number": 4.74, "oxygen_bond_angstrom": 1.853, "share_of_its_oxygens_on_Si": 0.18, "share_of_its_oxygens_on_Hf": 0.5}, "Y": {"effective_coordination_number": 5.29, "oxygen_bond_angstrom": 2.241, "share_of_its_oxygens_on_Si": 0.0, "share_of_its_oxygens_on_Hf": 0.7}}, "Si_O_Si_bridges": 45, "oxygens_on_one_Si": 6, "O_O_bonds": 0}, "structure_from_the_learned_potentials": {"cell_angstrom": [10.5, 10.5, 30.0], "elements": "O O Si O O Si O O O O Si Si O Si O O Si Si Si O Si O O O Si Si O O O O Si Si O O O O Si O O O O O Si O Si Si O Si O O O O Si O O O O O O O O Si O Si Si Si O O Si O O O O O Hf O O O O O O Hf Hf Hf Hf O Hf Hf O O O O O O O Hf O Hf O O O O O O Hf O Hf Hf O O Hf O Hf O O O O O Hf Hf Hf O O Hf O O O Hf O O O Hf Hf O O Hf O O O O Hf Hf O O W O Y O O O O Y O O O O O O O W O W O O O W W O O W O O O", "tags": "10011100110111100111001010010100011010000001010000110001011001111111010121122121211112211111222221211221122211222122111111112222111221221211222211111111111111111111111111111", "positions_angstrom": [[0.165, 3.931, 11.347], [4.109, 6.675, 7.288], [1.584, 4.051, 7.811], [9.016, 9.976, 12.174], [6.754, 8.024, 13.188], [1.575, 4.542, 10.954], [2.352, 7.379, 5.534], [8.678, 5.124, 7.428], [3.479, 2.237, 9.77], [8.731, 3.646, 9.497], [1.629, 8.667, 6.255], [7.482, 6.806, 12.414], [1.68, 6.09, 11.4], [1.503, 9.031, 9.429], [6.813, 0.815, 11.746], [1.655, 8.47, 7.881], [7.398, 9.168, 8.344], [3.018, 6.98, 11.191], [8.352, 0.96, 12.223], [4.105, 6.216, 10.286], [3.836, 0.393, 6.113], [2.869, 3.189, 7.343], [3.756, 7.163, 12.645], [0.127, 3.354, 7.647], [5.789, 9.092, 13.916], [7.943, 5.652, 6.064], [7.91, 9.407, 5.244], [0.019, 8.918, 10.107], [6.96, 10.434, 7.424], [2.558, 8.3, 10.422], [5.672, 6.67, 7.708], [6.789, 10.482, 5.803], [5.194, 10.15, 5.563], [2.074, 0.056, 9.413], [6.432, 9.136, 17.228], [5.534, 3.272, 6.469], [9.095, 8.921, 10.926], [0.074, 8.82, 5.767], [6.182, 8.06, 8.403], [6.534, 6.389, 6.376], [7.602, 4.289, 5.192], [2.514, 9.981, 5.861], [3.943, 3.288, 6.113], [4.709, 0.031, 10.219], [9.007, 8.393, 5.97], [5.245, 0.455, 11.707], [3.984, 0.674, 7.718], [2.973, 6.073, 6.282], [8.116, 2.613, 7.095], [3.692, 1.853, 5.359], [9.97, 4.281, 14.265], [1.767, 4.408, 9.371], [9.042, 3.619, 7.942], [3.614, 4.779, 5.459], [7.008, 1.477, 5.159], [4.773, 8.226, 14.903], [8.846, 6.849, 5.417], [2.769, 3.782, 11.744], [4.069, 4.899, 14.359], [8.65, 8.45, 7.568], [5.913, 5.393, 8.676], [3.556, 0.709, 9.265], [9.253, 1.714, 11.106], [9.24, 3.314, 10.973], [3.998, 2.957, 11.118], [5.514, 5.417, 10.267], [8.747, 7.458, 11.587], [5.262, 3.908, 10.78], [7.038, 2.917, 5.928], [7.937, 9.401, 9.851], [1.665, 5.462, 7.033], [4.454, 1.807, 12.154], [0.315, 5.904, 24.835], [3.715, 1.202, 18.949], [2.378, 4.161, 20.766], [7.955, 7.646, 22.826], [5.235, 0.65, 23.021], [1.42, 2.405, 20.737], [8.0, 2.394, 24.781], [3.75, 9.357, 21.058], [0.31, 2.404, 24.84], [6.843, 0.397, 16.654], [2.474, 7.689, 20.696], [10.287, 5.972, 19.49], [5.189, 2.403, 19.572], [0.308, 9.407, 24.841], [6.708, 4.145, 24.408], [2.838, 5.205, 17.659], [9.064, 9.505, 21.165], [6.679, 1.111, 18.861], [9.666, 8.762, 14.642], [9.102, 5.887, 21.19], [7.956, 4.143, 22.823], [8.0, 9.39, 24.786], [5.235, 4.15, 23.018], [1.457, 7.656, 24.412], [10.485, 0.652, 23.024], [2.576, 0.581, 20.605], [2.705, 7.661, 22.825], [3.947, 2.396, 21.198], [3.492, 9.417, 17.366], [7.955, 0.642, 22.828], [5.235, 7.653, 23.02], [1.284, 9.426, 20.92], [5.215, 5.756, 19.819], [10.483, 7.655, 23.025], [4.12, 2.401, 23.307], [6.706, 7.646, 24.411], [1.976, 6.934, 14.624], [6.052, 7.446, 19.18], [1.455, 0.655, 24.415], [8.005, 5.89, 24.781], [9.371, 2.399, 23.31], [9.038, 2.248, 21.122], [5.559, 2.398, 24.835], [2.751, 9.406, 24.786], [3.57, 6.816, 18.864], [1.211, 0.459, 18.853], [7.844, 4.138, 20.764], [4.802, 8.079, 17.497], [10.386, 9.308, 19.456], [1.282, 5.88, 21.0], [4.253, 4.033, 16.81], [7.58, 7.75, 20.708], [2.706, 4.153, 22.822], [2.756, 5.905, 24.776], [2.753, 2.408, 24.784], [9.373, 5.899, 23.309], [8.999, 7.656, 19.343], [3.279, 2.194, 14.931], [3.833, 5.934, 21.246], [9.369, 9.402, 23.313], [6.704, 0.645, 24.412], [6.682, 9.704, 20.762], [5.562, 5.899, 24.832], [4.123, 5.902, 23.304], [9.182, 4.199, 19.323], [10.485, 4.15, 23.024], [1.138, 0.216, 15.523], [3.941, 6.53, 16.407], [1.46, 4.152, 24.41], [4.118, 9.402, 23.311], [5.558, 9.398, 24.839], [2.706, 0.659, 22.829], [10.268, 4.318, 16.13], [5.453, 1.86, 16.366], [2.634, 0.746, 17.054], [10.262, 9.031, 17.378], [6.49, 10.238, 14.778], [9.015, 0.491, 19.224], [1.324, 4.539, 18.879], [10.358, 2.339, 19.218], [1.069, 7.606, 19.181], [6.655, 5.917, 21.16], [10.454, 2.768, 16.991], [3.82, 4.173, 19.254], [6.548, 6.158, 11.251], [6.346, 4.117, 19.329], [4.896, 9.781, 12.745], [3.639, 6.68, 14.463], [8.208, 3.915, 12.034], [10.078, 9.898, 15.849], [6.191, 3.353, 14.168], [8.753, 0.617, 16.214], [6.62, 2.164, 21.057], [4.669, 3.164, 15.284], [8.049, 3.814, 13.957], [7.695, 5.677, 13.614], [9.834, 5.649, 17.216], [7.722, 0.662, 20.578], [1.571, 4.703, 16.132], [8.41, 1.916, 13.58], [8.217, 3.801, 15.791]]}, "structure_after_r2SCAN": {"cell_angstrom": [10.5, 10.5, 30.0], "elements": "O O Si O O Si O O O O Si Si O Si O O Si Si Si O Si O O O Si Si O O O O Si Si O O O O Si O O O O O Si O Si Si O Si O O O O Si O O O O O O O O Si O Si Si Si O O Si O O O O O Hf O O O O O O Hf Hf Hf Hf O Hf Hf O O O O O O O Hf O Hf O O O O O O Hf O Hf Hf O O Hf O Hf O O O O O Hf Hf Hf O O Hf O O O Hf O O O Hf Hf O O Hf O O O O Hf Hf O O W O Y O O O O Y O O O O O O O W O W O O O W W O O W O O O", "tags": "10011100110111100111001010010100011010000001010000110001011001111111010121122121211112211111222221211221122211222122111111112222111221221211222211111111111111111111111111111", "positions_angstrom": [[0.17, 3.764, 11.341], [4.109, 6.675, 7.288], [1.584, 4.051, 7.811], [9.015, 9.945, 12.172], [6.666, 8.013, 13.118], [1.544, 4.464, 10.952], [2.352, 7.379, 5.534], [8.678, 5.124, 7.428], [3.456, 2.203, 9.766], [8.728, 3.666, 9.49], [1.629, 8.667, 6.255], [7.417, 6.788, 12.386], [1.619, 6.022, 11.376], [1.478, 9.008, 9.425], [6.719, 0.614, 11.747], [1.655, 8.47, 7.881], [7.398, 9.168, 8.344], [2.962, 6.902, 11.135], [8.25, 0.882, 12.168], [4.032, 6.126, 10.224], [3.836, 0.393, 6.113], [2.869, 3.189, 7.343], [3.736, 7.074, 12.567], [0.127, 3.354, 7.647], [5.597, 8.966, 13.854], [7.943, 5.652, 6.064], [7.91, 9.407, 5.244], [-0.0, 8.879, 10.109], [6.96, 10.434, 7.424], [2.522, 8.246, 10.401], [5.672, 6.67, 7.708], [6.789, 10.482, 5.803], [5.194, 10.15, 5.563], [2.033, 0.037, 9.412], [6.29, 8.948, 17.099], [5.534, 3.272, 6.469], [9.074, 8.881, 10.921], [0.074, 8.82, 5.767], [6.182, 8.06, 8.403], [6.534, 6.389, 6.376], [7.602, 4.289, 5.192], [2.514, 9.981, 5.861], [3.943, 3.288, 6.113], [4.641, -0.035, 10.196], [9.007, 8.393, 5.97], [5.136, 0.35, 11.699], [3.984, 0.674, 7.718], [2.973, 6.073, 6.282], [8.116, 2.613, 7.095], [3.692, 1.853, 5.359], [9.873, 4.149, 14.122], [1.754, 4.377, 9.372], [9.042, 3.619, 7.942], [3.614, 4.779, 5.459], [7.008, 1.477, 5.159], [4.665, 8.008, 14.84], [8.846, 6.849, 5.417], [2.759, 3.735, 11.737], [3.861, 4.705, 14.229], [8.65, 8.45, 7.568], [5.913, 5.393, 8.676], [3.516, 0.682, 9.25], [9.093, 1.655, 11.022], [9.209, 3.255, 10.948], [3.987, 2.911, 11.111], [5.471, 5.375, 10.247], [8.692, 7.422, 11.563], [5.25, 3.86, 10.768], [7.038, 2.917, 5.928], [7.935, 9.399, 9.848], [1.665, 5.462, 7.033], [4.425, 1.748, 12.148], [-0.002, 5.617, 24.596], [3.371, 1.024, 18.668], [2.078, 3.884, 20.533], [7.638, 7.358, 22.588], [4.918, 0.363, 22.783], [1.111, 2.124, 20.48], [7.682, 2.107, 24.542], [3.456, 9.096, 20.806], [-0.007, 2.117, 24.601], [6.757, 0.207, 16.563], [2.198, 7.417, 20.46], [10.02, 5.69, 19.252], [4.873, 2.154, 19.346], [-0.009, 9.12, 24.603], [6.39, 3.858, 24.169], [2.619, 5.018, 17.496], [8.764, 9.219, 20.919], [6.358, 0.847, 18.674], [9.334, 8.273, 14.438], [8.793, 5.609, 20.942], [7.638, 3.856, 22.584], [7.682, 9.104, 24.548], [4.917, 3.863, 22.779], [1.14, 7.368, 24.174], [10.168, 0.365, 22.785], [2.269, 0.311, 20.348], [2.388, 7.374, 22.587], [3.636, 2.105, 20.96], [3.326, 9.25, 17.177], [7.638, 0.355, 22.589], [4.917, 7.366, 22.781], [0.984, 9.158, 20.674], [4.953, 5.504, 19.603], [10.166, 7.368, 22.787], [3.802, 2.114, 23.068], [6.389, 7.359, 24.172], [1.783, 6.72, 14.39], [5.822, 7.184, 18.97], [1.138, 0.368, 24.177], [7.687, 5.602, 24.542], [9.053, 2.112, 23.071], [8.734, 1.954, 20.871], [5.241, 2.111, 24.596], [2.434, 9.119, 24.547], [3.322, 6.623, 18.682], [0.896, 0.162, 18.613], [7.561, 3.849, 20.522], [4.63, 7.913, 17.281], [10.094, 9.018, 19.21], [0.981, 5.595, 20.784], [4.204, 3.969, 16.693], [7.319, 7.453, 20.471], [2.389, 3.866, 22.583], [2.439, 5.618, 24.538], [2.436, 2.121, 24.545], [9.055, 5.612, 23.07], [8.728, 7.363, 19.1], [3.227, 1.936, 15.036], [3.541, 5.651, 21.012], [9.051, 9.115, 23.074], [6.387, 0.358, 24.174], [6.383, 9.422, 20.553], [5.245, 5.612, 24.593], [3.806, 5.615, 23.065], [8.911, 3.907, 19.083], [10.167, 3.863, 22.785], [0.945, -0.318, 15.195], [3.677, 6.37, 16.253], [1.143, 3.866, 24.172], [3.801, 9.115, 23.072], [5.24, 9.111, 24.6], [2.388, 0.372, 22.59], [10.184, 4.084, 15.948], [5.615, 1.901, 16.222], [2.264, 0.478, 16.789], [10.036, 8.652, 17.14], [6.215, 10.153, 14.728], [8.68, 0.196, 18.952], [1.086, 4.288, 18.655], [10.068, 2.037, 18.954], [0.8, 7.324, 18.958], [6.36, 5.634, 20.953], [10.395, 2.477, 16.741], [3.546, 3.924, 19.049], [6.474, 6.144, 11.234], [6.064, 3.845, 19.12], [4.693, 9.674, 12.703], [3.456, 6.48, 14.331], [8.168, 3.899, 11.974], [9.856, 9.442, 15.571], [6.053, 3.362, 14.03], [8.641, 0.263, 15.955], [6.307, 1.881, 20.85], [4.587, 3.024, 15.227], [7.895, 3.758, 13.864], [7.609, 5.64, 13.577], [9.718, 5.418, 17.023], [7.402, 0.382, 20.357], [1.48, 4.468, 15.919], [8.257, 1.864, 13.497], [8.131, 3.645, 15.679]]}, "run_times": ["melt and quench of 2 cells with the learned potential PET-MAD, 64 runs (173 atoms): 2,105 to 6,368 s each on 4 vCPUs (AMD EPYC, Intel Xeon).", "r²SCAN relaxation, 128 runs (173 atoms): 142 to 796 s each on 16 vCPUs (AMD EPYC, Intel Xeon).", "HSE06 single point, 4 runs (173 atoms): 520 to 941 s each on 16 vCPUs (AMD EPYC, Intel Xeon)."]}